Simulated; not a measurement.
{"formula": "Sc3MnRu2", "space_group": "P4/mmm", "property": "magnetic moments under pressure", "method": {"name": "r²SCAN, from cells of slightly less and more volume with the shape and atoms relaxed, at 0 K", "program": "dft", "known_error": "In our tests of r²SCAN on three strongly magnetic metals, the net moment's fall with pressure was within 12% of the measured one in two of them, but three times too small in YFe₂, and in 29 crystals whose d ln m/d ln V was 1 or more, another meta-GGA found no magnetic order in half, and typically differed by a factor of two in the rest."}, "notes": ["The remaining notes are on the crystal's structure and ground state.", "r²SCAN can give a metal moments that are too large, or that the real one lacks, and can choose the wrong order."], "values": {"log_moment_slope_with_log_volume": 0.65, "hydrostatic_bulk_modulus_GPa": 108}, "structure": {"cell": {"a": 3.252, "c": 9.871}, "sites": [["Sc", "1a", 0, 0, 0], ["Sc", "2g", 0, 0, 0.3112], ["Mn", "1d", 0.5, 0.5, 0.5], ["Ru", "2h", 0.5, 0.5, 0.1663]], "relaxed_in": "r²SCAN", "starting_structure": "a calculated one from the Alexandria database"}, "ground_state": {"method": "r²SCAN", "program": "dft", "energy_above_hull_meV_per_atom": 0, "magnetic_order": "antiferromagnetic"}, "notes_on_the_results": {"notes": ["With 2% less and more volume (steps of 0.02 in ln V), and the shape and atoms relaxed, in the same magnetic order, the pressure changes by +2.25 and −2.07 GPa, which is a bulk modulus of 108 GPa. Each 1% of volume changes a by 0.26% and c by 0.48%.", "The integral of the spin density's size, which is 0.87 μB per atom, changes by −1.33% when squeezed and by +1.25% when stretched, so d ln m/d ln V is 0.65."]}, "run_times": {"this_property": ["r²SCAN relaxation in a fixed cell, 5 runs (12 atoms, 512 k-points, spin-polarised): from 13 s (1 step) to 64 s (4 steps) on 16 vCPUs, summing to 3.2 min."]}}